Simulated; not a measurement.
{"formula": "YPO4", "space_group": "I4_1/amd", "property": "quasiparticle band gap", "method": {"name": "G₀W₀ from r²SCAN, without phonons or spin–orbit coupling, but for the values that name the coupling", "program": "dft", "known_error": "In our tests on 11 crystals to which it gave over 7 eV, G₀W₀ from r²SCAN missed the measured band gap by 0.45 eV on average and by up to 0.9, and was too wide in all five oxides and too narrow in three of four fluorides."}, "notes": ["For the gap with spin–orbit coupling, each band edge is moved as the coupling moves it in r²SCAN.", "Excitons absorb light below this gap: by some tens of meV in a covalent semiconductor, by up to several tenths of an eV in an oxide, and by 1 to 4 eV where molecular ions or separate groups, such as NO₂⁻ or VO₄³⁻, hold them.", "The DFT code gives the quasiparticle levels, and our own scripts extrapolate them in plane waves and k-points and interpolate them onto a denser mesh of k-points.", "Coordinates of k are in the reciprocal axes of the conventional cell."], "caution": "The crystal's structure or ground state is in some doubt; see the notes after the results.", "values": {"band_gap_eV": 9.25, "gap_type": "indirect, but nearly direct", "valence_top_at": "Γ", "conduction_bottom_at": "near k = (0.36, 0.36, 0)", "least_direct_gap_eV": 9.29, "least_direct_gap_at": "Γ", "numerical_error_eV": 0.1, "quasiparticle_weight_at_valence_top": 0.8, "quasiparticle_weight_at_conduction_bottom": 0.85, "gap_between_the_same_states_in_r²SCAN_eV": 6.59, "gap_between_the_same_states_with_bare_exchange_eV": 17.5, "band_gap_with_spin_orbit_eV": 9.25, "least_direct_gap_with_spin_orbit_eV": 9.29}, "measured": ["Measured: optical gap 8.55 eV (powder, 7 K, exciton peak in VUV luminescence excitation spectrum)."], "structure": {"origin_choice": 2, "cell": {"a": 6.904, "c": 6.026}, "sites": [["Y", "4a", 0, 0.75, 0.125], ["P", "4b", 0, 0.25, 0.375], ["O", "16h", 0, 0.0754, 0.2157]], "relaxed_in": "r²SCAN", "starting_structure": "a measured one from the Crystallography Open Database"}, "ground_state": {"method": "r²SCAN", "program": "dft", "energy_above_hull_meV_per_atom": 0, "band_gap_eV": 6.59, "magnetic_order": "none"}, "notes_on_the_results": {"notes": ["Other k-points, in another valley or along a flat band, lie so near an edge in energy that whether the gap is direct is too close to tell. Taken at face value, the valence band is 0.02 eV lower at a point near k = (0.05, 0, 0.24) than at Γ, and the conduction band is 0.04 eV higher at Γ than at a point near k = (0.36, 0.36, 0).", "On 64 k-points, with the screening and the empty bands cut off at 100 eV, G₀W₀'s gap is an unconverged 8.76 eV. Extrapolating the mesh, from 32 and 64 points, changes that by 0.00 eV. Extrapolating the basis, by runs with harder PAW files and cutoffs of up to 260 eV on a coarser mesh, and by a remainder that is fitted to higher cutoffs in small cells, changes it by +0.49 eV. An edge lies between the mesh's points, where the correction is interpolated. The numerical error is about ±0.10 eV, mostly from the basis.", "Leaving out phonons usually makes so wide a gap wider than the real one, but G₀W₀ itself can fall short here, and the two errors then partly cancel: against measured gaps with the phonons' narrowing removed, G₀W₀ from r²SCAN was 0.3 eV too narrow in MgO and 0.9 in LiF.", "Spin–orbit coupling changes r²SCAN's gap by under 0.02 eV.", "The remaining notes are on the crystal's structure and ground state.", "Learned potentials relaxed some other structures of this formula and put them higher, and DFT didn't calculate them, so one may still be lower."]}, "run_times": {"this_property": ["G₀W₀@r²SCAN quasiparticle energies with their ground state, 6 runs (12 atoms): from 7 s (4 k-points, 366 bands, 100 eV screening cutoff) to 31 s (4 k-points, 1,407 bands, 260 eV screening cutoff) on 4 vCPUs, summing to 1.8 min.", "r²SCAN single point with band energies, 2 runs (12 atoms, 4×4×4 k-mesh): 4 s (bands at 10 k-points) and 4 s (bands at 3 k-points) on 4 vCPUs (AMD EPYC).", "r²SCAN+SOC single point with band energies (12 atoms, 4×4×4 k-mesh, with a search for the band edges over many further k-points): 12 s on 16 vCPUs (Intel Xeon).", "Together these used 11 vCPU-minutes."]}}